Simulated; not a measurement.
{"formula": "SrLa2Mn2O7", "space_group": "I4/mmm", "property": "band gap", "method": {"name": "HSE06, without phonons or spin–orbit coupling", "program": "dft", "known_error": "In our tests HSE06 and r²SCAN disagreed on which magnets are half-metals, as on Co₂MnSi and Co₂FeSi, and we have no test of one spin's gap against measurement."}, "notes": ["HSE06 exaggerates a metal's splitting of the spins, and can make a half-metal of one that really has no such gap, or no moments.", "The calculation keeps the crystal's symmetry, so it could miss a gap that needs orbitals or charges to order, or atoms to pair.", "The remaining notes are on the crystal's structure and ground state.", "r²SCAN+U can choose the wrong magnetic order, or give one to a crystal that really has none."], "caution": "The crystal's structure or ground state is in some doubt; see the notes after the results.", "values": {"band_gap_eV": 0.0, "gap_of_one_spin_eV": 4.74, "sizes_of_the_largest_moments_within_atomic_spheres_μB": {"Mn": 3.46}}, "structure": {"cell": {"a": 3.895, "c": 20.612}, "sites": [["Sr", "2a", 0, 0, 0], ["La", "4e", 0, 0, 0.1808], ["Mn", "4e", 0, 0, 0.4044], ["O", "2b", 0, 0, 0.5], ["O", "4e", 0, 0, 0.2954], ["O", "8g", 0, 0.5, 0.1023]], "relaxed_in": "r²SCAN+U (U = 1.7 eV on Mn)", "starting_structure": "a guess, made by putting other elements into another crystal's structure, and relaxing or resizing it with learned potentials"}, "ground_state": {"method": "r²SCAN+U", "program": "dft", "energy_above_hull_meV_per_atom": 5, "band_gap_eV": 0.0, "magnetic_order": "ferromagnetic", "kind_of_order_is_decided_in_this_method": false}, "notes_on_the_results": {"notes": ["It is a half-metal in HSE06: the minority spin has a gap of 4.74 eV, with the Fermi level about 3.0 eV above the gap's lower edge.", "In r²SCAN+U it is a half-metal too.", "The remaining notes are on the crystal's structure and ground state.", "The magnetic order is undecided, since the lowest states are too close to rank with confidence.", "The Mn ions lie on a symmetry axis and, by a rough count from the net moment, may have their d level partly filled, and no run started from a Jahn–Teller distortion that alternates from ion to ion. So r²SCAN+U could have missed a gap that needs such a distortion, or an order of the orbitals or charges.", "The crystal comes out as a metal with its U, which suits insulators: a U favours moments, and an order of charges or orbitals that would open a gap can be missed."]}, "run_times": {"this_property": ["HSE06 single point with band energies, 2 runs (12 atoms, 147 k-points, bands at 6 k-points, spin-polarised): 4.7 to 6.2 min each on 16 vCPUs (AMD EPYC).", "PBEsol+U single point, 6 runs (12 atoms, 25 k-points, spin-polarised): 7 to 11 s each on 4 vCPUs (AMD EPYC), summing to 57 s.", "PBEsol+U search for the lowest filling of the orbitals (12 atoms, 25 k-points, spin-polarised, light settings): 20 s on 4 vCPUs (AMD EPYC).", "Together these used 3.0 vCPU-hours."]}}